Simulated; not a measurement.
{"material": "ZrO2 with Gd on 6.25% of the cation sites and Ta on 6.25% of the cation sites, stress-free", "series": ["Fluorite oxides with 2 Gd on cation sites and 2 Ta on cation sites, in a cell of 32 formula units, stress-free: the host changes", "ZrO2 with 2 X on cation sites and 2 Ta on cation sites, in a cell of 32 formula units, stress-free: the element X changes", "ZrO2 with n Gd on cation sites and n Ta on cation sites, in a cell of 32 formula units, stress-free: the number n changes"], "method": "Plane-wave PAW DFT in our DFT code, with static nuclei, in a neutral periodic cell of 32 formula units, Zr28Gd2Ta2O64. Structures were searched with the learned potential PET-MAD, which also proposed the steps, and relaxed on r²SCAN+rVV10's forces at the k-point (¼, ¼, ¼). Values in r²SCAN, PBEsol and LDA are each relaxed again in that functional, on its own lattice, and HSE06's are single points on the r²SCAN+rVV10 structures. Energies, gaps and charges are taken on four k-points that include Γ, after a search for lower electronic states, which also tries spin in the main method, and in the others if the gap is narrow. A gap is between the last filled and the first empty level there, a defect's included. The smooth cutoff is centred at 570 eV, or 510 eV in HSE06. The cell's edges are free and its angles held. The polar phase's long axis is a, its polar and spacer layers alternate along b, and its polar axis is c. Space groups are those of the pure oxides. The starting state was tested for a plateau by relaxing its atoms further, towards 0.001 eV/Å, and then its cell if they moved, and any fall of over 0.5 meV per formula unit was kept. The reversed states and any minimum on a route weren't tested so. The cations are in one fixed quasi-random arrangement. The 4f shell of Gd is held in the core. Coordinations are Hoppe's effective ones, with their weighted bond lengths. The dopants' and vacancies' sites aren't searched again in the reversed state, so it can differ in energy. Uniform reversal is a climbing elastic band on which the rows of anions along c are held in step, as is the ions' net shift along a and b. The atoms are otherwise free. A barrier is its top over the starting state. That top wasn't tested for a second unstable direction, so a lower way may lie beside it. The polarisation is half the charge that a reversal moves along c, by Berry phases. Those phases, and the images' and the reversed state's energies, are at (¼, ¼, ¼). The steepest slope is the field along c at which the band's own path would run downhill throughout. Nothing is relaxed in a field, so it only estimates the intrinsic coercive field. Real films switch by nuclei and moving walls, at lower fields. The free path holds no atoms, and its barrier depends on the cell's size. It was searched with PET-MAD, on which its way between the saddles rests. The other methods have only the saddle that is highest in the main one.", "known_errors": ["The checks against measurements give mean differences, for r²SCAN+rVV10 unless another method is named. Our marks were set beforehand. A value's is in brackets, and changes between compositions or stresses have to be within 50% of their size, with 80% going the right way.", "The polarisation by the tetragonal route, against spontaneous ones inferred from Y-doped HfO2 films: 12% off on 3 values (mark 20%). This met our marks.", "That polarisation, against √3 times the remanent one of (111) HfO2 films with Ce, Y or Zr: 2.1 times as large on 5 values (mark 20%); the changes are 46% off; 2 of 2 go the right way. This missed our marks. A remanent value counts only the part of a film that is polar and switches.", "The steepest slope of a uniform reversal's energy against its polarisation, on the route where it's least, against the coercive fields along c of (111) HfO2 films with Ce, Y or Zr: 7.7 times as large on 5 values (mark 50%). This missed our marks. Films switch by nuclei and moving walls.", "Barriers have no measured values. Other dopants weren't checked, nor the effects of vacancies or strain.", "VASP's r²SCAN+rVV10 differs by 4% on 22 barriers (of 74 meV per formula unit on average).", "In undoped crystals, on 24 barriers (of 106 meV per formula unit on average), the differences from the RPA are 5% for r²SCAN+rVV10, 7% for r²SCAN, 5% for PBEsol, 9% for LDA and 12% for HSE06.", "The free path is searched twice, the second time harder, and the lower sound one is kept. ", "Our DFT code warns that the Berry phases' mesh is coarse, but 2×2×4 k-points changed 15 polarisations by 0.3% at most.", "Another quasi-random arrangement of the dopants changed 48 uniform barriers by 11% on average, and 37 meV per formula unit at most."], "doubts": ["Some of these results are doubtful; see the notes after them."], "starting_state": {"r²SCAN+rVV10": {"a_b_c_A": [5.279, 5.075, 5.096], "volume_per_cation_site_A3": 34.13, "by_element": {"Gd": {"coordination": 6.8, "bond_A": 2.292, "bader_charge_e": 2.21}, "Zr": {"coordination": 6.7, "bond_A": 2.147, "bader_charge_e": 2.69}, "Ta": {"coordination": 6.5, "bond_A": 2.044, "bader_charge_e": 3.04}, "O": {"coordination": 3.3, "bond_A": 2.142, "bader_charge_e": -1.34}}, "mean_anion_shifts_from_fluorite_A": {"tetragonal_along_a": 0.357, "polar_along_c": 0.286, "antipolar_along_c": 0.278}}, "gap_eV": {"r²SCAN+rVV10": 4.15, "HSE06": 5.27}}, "uniform_reversal": {"by the tetragonal structure": {"motion": "The threefold oxygens go back through their fluorite sites, and the same layers end polar.", "barrier_meV_per_formula_unit": {"r²SCAN+rVV10": 33.6, "r²SCAN": 31.8, "PBEsol": 33.5, "LDA": 31.2, "HSE06": 32.1}, "polarisation_uC_per_cm2": {"r²SCAN+rVV10": 52.9, "r²SCAN": 50.6, "PBEsol": 53.5, "LDA": 55.6}, "steepest_slope_as_a_field_there_and_back_MV_per_cm": {"r²SCAN+rVV10": [9.0, 9.4], "r²SCAN": [8.6, 8.7], "PBEsol": [9.7, 10.0], "LDA": [9.2, 9.5]}, "reversed_state's_energy_meV_per_formula_unit": {"r²SCAN+rVV10": -4.2, "r²SCAN": -4.3, "PBEsol": -4.0, "LDA": -4.0}, "r²SCAN+rVV10": {"band": "It began as a straight one by the undistorted tetragonal structure, since a band by way of the relaxed tetragonal minimum was higher.", "anions'_mean_travel_against_the_cations_A": 0.571, "effective_charge_of_an_anion_over_that_travel_e": -1.97, "images": {"charge_switched_uC_per_cm2": [0.0, 7.1, 13.9, 21.3, 28.3, 39.7, 53.2, 66.6, 77.7, 84.7, 91.8, 98.7, 105.8], "energy_meV_per_formula_unit": [0.0, 5.7, 18.3, 30.1, 33.5, 26.3, 17.9, 24.2, 30.6, 26.7, 14.7, 1.7, -4.2], "largest_force_left_eV_per_A": 0.08}}, "top": {"r²SCAN+rVV10": {"a_b_c_A": [5.257, 5.106, 5.103], "volume_per_cation_site_A3": 34.24, "by_element": {"Gd": {"coordination": 7.3, "bond_A": 2.319, "bader_charge_e": 2.22}, "Zr": {"coordination": 6.3, "bond_A": 2.138, "bader_charge_e": 2.69}, "Ta": {"coordination": 5.3, "bond_A": 1.987, "bader_charge_e": 3.02}, "O": {"coordination": 3.1, "bond_A": 2.133, "bader_charge_e": -1.34}}, "mean_anion_shifts_from_fluorite_A": {"tetragonal_along_a": 0.304, "polar_along_c": 0.125, "antipolar_along_c": 0.094}}, "gap_eV": {"r²SCAN+rVV10": 4.36, "HSE06": 5.5}}}, "with the layers changing roles": {"motion": "The spacer layers turn polar as the polar ones turn into spacers. Halfway is the Pbcn structure, or the tetragonal one where the antipolar shift vanishes.", "barrier_meV_per_formula_unit": {"r²SCAN+rVV10": 34.0, "r²SCAN": 32.1, "PBEsol": 34.1, "LDA": 32.4, "HSE06": 32.4}, "polarisation_uC_per_cm2": {"r²SCAN+rVV10": 53.3, "r²SCAN": 51.0, "PBEsol": 53.9, "LDA": 55.9}, "steepest_slope_as_a_field_there_and_back_MV_per_cm": {"r²SCAN": [8.3, 9.4], "PBEsol": [8.9, 10.3], "LDA": [9.0, 10.1]}, "reversed_state's_energy_meV_per_formula_unit": {"r²SCAN+rVV10": -2.4, "r²SCAN": -2.4, "PBEsol": -2.2, "LDA": -2.0}, "no_field": "In r²SCAN+rVV10 the band takes another way, or is too irregular for one.", "antipolar_shift_near_halfway_A": {"r²SCAN+rVV10": 0.02, "r²SCAN": 0.01, "PBEsol": 0.01, "LDA": 0.01}, "r²SCAN+rVV10": {"anions'_mean_travel_against_the_cations_A": 0.575, "effective_charge_of_an_anion_over_that_travel_e": -1.97, "images": {"charge_switched_uC_per_cm2": [0.0, 10.4, 20.0, 28.6, 37.2, 46.2, 41.9, 49.1, 64.5, 78.2, 87.0, 96.8, 106.5], "energy_meV_per_formula_unit": [0.0, 11.2, 28.0, 33.2, 28.5, 24.4, 31.5, 20.5, 24.2, 33.9, 27.9, 8.4, -2.4], "largest_force_left_eV_per_A": 0.08}}, "top": {"r²SCAN+rVV10": {"a_b_c_A": [5.259, 5.104, 5.104], "volume_per_cation_site_A3": 34.25, "by_element": {"Gd": {"coordination": 7.3, "bond_A": 2.32, "bader_charge_e": 2.22}, "Zr": {"coordination": 6.3, "bond_A": 2.137, "bader_charge_e": 2.69}, "Ta": {"coordination": 5.7, "bond_A": 2.006, "bader_charge_e": 3.03}, "O": {"coordination": 3.1, "bond_A": 2.133, "bader_charge_e": -1.34}}, "mean_anion_shifts_from_fluorite_A": {"tetragonal_along_a": 0.306, "polar_along_c": -0.126, "antipolar_along_c": 0.096}}, "gap_eV": {"r²SCAN+rVV10": 4.29, "HSE06": 5.43}}}, "across the cation planes": {"motion": "The threefold oxygens go on through a plane of cations, by the Pbcm structure. That moves charge the opposite way to the other two routes.", "barrier_meV_per_formula_unit": {"r²SCAN+rVV10": 123.7, "r²SCAN": 136.0, "PBEsol": 128.8, "LDA": 126.2, "HSE06": 156.7}, "polarisation_uC_per_cm2": {"r²SCAN+rVV10": 66.5, "r²SCAN": 68.1, "PBEsol": 66.4, "LDA": 66.2}, "steepest_slope_as_a_field_there_and_back_MV_per_cm": {"r²SCAN+rVV10": [13.6, 13.7], "r²SCAN": [14.5, 14.6], "PBEsol": [14.5, 14.7], "LDA": [14.5, 14.8]}, "reversed_state's_energy_meV_per_formula_unit": {"r²SCAN+rVV10": 0.0, "r²SCAN": 0.0, "PBEsol": -0.2, "LDA": -0.2}, "r²SCAN+rVV10": {"anions'_mean_travel_against_the_cations_A": 0.701, "effective_charge_of_an_anion_over_that_travel_e": -2.02, "images": {"charge_switched_uC_per_cm2": [0.0, 8.6, 19.0, 32.3, 48.3, 66.1, 83.9, 99.9, 113.5, 124.2, 133.0], "energy_meV_per_formula_unit": [0.0, 8.2, 32.6, 71.1, 108.4, 123.6, 109.0, 73.2, 33.9, 8.3, 0.0], "largest_force_left_eV_per_A": 0.07}}, "top": {"r²SCAN+rVV10": {"a_b_c_A": [5.299, 5.019, 5.012], "volume_per_cation_site_A3": 33.33, "by_element": {"Gd": {"coordination": 6.9, "bond_A": 2.31, "bader_charge_e": 2.2}, "Zr": {"coordination": 6.2, "bond_A": 2.131, "bader_charge_e": 2.67}, "Ta": {"coordination": 5.8, "bond_A": 1.997, "bader_charge_e": 3.01}, "O": {"coordination": 3.0, "bond_A": 2.114, "bader_charge_e": -1.33}}, "mean_anion_shifts_from_fluorite_A": {"tetragonal_along_a": 0.37, "polar_along_c": 0.625, "antipolar_along_c": 0.625}}, "gap_eV": {"r²SCAN+rVV10": 4.18, "HSE06": 5.23}}}}, "easiest_uniform_route": {"r²SCAN+rVV10": "by the tetragonal structure or with the layers changing roles (within 2 meV)", "r²SCAN": "by the tetragonal structure or with the layers changing roles (within 2 meV)", "PBEsol": "by the tetragonal structure or with the layers changing roles (within 2 meV)", "LDA": "by the tetragonal structure or with the layers changing roles (within 2 meV)", "HSE06": "by the tetragonal structure or with the layers changing roles (within 2 meV)"}, "lowest_free_path_found": {"search": "PET-MAD relaxed 14 paths, towards 3 reversed states. The one that was kept, by its r²SCAN+rVV10 top, began as the route by the tetragonal structure, taken as a moving front. It has 3 high summits in PET-MAD, of which r²SCAN+rVV10 refined 1.", "barrier_meV_per_formula_unit": {"r²SCAN+rVV10": 29.3, "r²SCAN": 27.8, "PBEsol": 29.5, "LDA": 26.5, "HSE06": 27.9}, "note": "Its rows of oxygen are in step at its top, as at a saddle of uniform reversal, though a single atom can lead the motion there. That top is lower than the bands above found.", "r²SCAN+rVV10": {"barrier_eV_per_cell": 0.94, "rows_of_oxygen_at_the_top": {"under a fifth of the way": 0, "on their way": 8, "over four fifths of the way": 0}}, "top": {"r²SCAN+rVV10": {"a_b_c_A": [5.255, 5.102, 5.107], "volume_per_cation_site_A3": 34.23, "by_element": {"Gd": {"coordination": 7.3, "bond_A": 2.323, "bader_charge_e": 2.22}, "Zr": {"coordination": 6.4, "bond_A": 2.14, "bader_charge_e": 2.69}, "Ta": {"coordination": 5.4, "bond_A": 1.987, "bader_charge_e": 3.02}, "O": {"coordination": 3.1, "bond_A": 2.135, "bader_charge_e": -1.34}}, "mean_anion_shifts_from_fluorite_A": {"tetragonal_along_a": 0.305, "polar_along_c": 0.131, "antipolar_along_c": 0.102}}, "gap_eV": {"r²SCAN+rVV10": 4.3, "HSE06": 5.43}}}, "changes": {"from": "ZrO2, stress-free", "the barrier to uniform reversal by the tetragonal structure, in meV per formula unit": {"r²SCAN+rVV10": -8.6, "r²SCAN": -9.0, "PBEsol": -8.0, "LDA": -7.8, "HSE06": -9.0, "methods_agree_on_the_sign": "yes"}, "the barrier to uniform reversal with the layers changing roles, in meV per formula unit": "Not compared, as the two cases' bands pass by different structures halfway.", "the barrier to uniform reversal across the cation planes, in meV per formula unit": {"r²SCAN+rVV10": -5.4, "r²SCAN": -6.4, "PBEsol": -6.0, "LDA": -4.5, "HSE06": -7.1, "methods_agree_on_the_sign": "yes"}, "the barrier on the lowest free path found, in meV per formula unit": {"r²SCAN+rVV10": -12.9, "r²SCAN": -13.0, "PBEsol": -12.1, "LDA": -11.8, "HSE06": -13.0, "methods_agree_on_the_sign": "yes"}, "the polarisation that reverses by the tetragonal structure, in μC/cm²": {"r²SCAN+rVV10": -0.8, "r²SCAN": -1.1, "PBEsol": -1.0, "LDA": -0.8, "methods_agree_on_the_sign": "yes"}, "the polarisation that reverses across the cation planes, in μC/cm²": {"r²SCAN+rVV10": 0.0, "r²SCAN": 0.3, "PBEsol": 0.2, "LDA": 0.1, "methods_agree_on_the_sign": "too close to tell"}}, "r²SCAN+rVV10_structure_at_the_top_by_the_tetragonal_structure": {"cell_A": [[10.514, 0.0, 0.0], [0.0, 10.212, 0.0], [0.0, 0.0, 10.206]], "fractional_positions": {"Gd": "0.0053 0.0027 0.0148; 0.5057 0.4944 0.5140", "Zr": "0.0083 0.0052 0.5102; 0.9925 0.2509 0.2621; 0.9974 0.2473 0.7596; 0.0024 0.5047 0.0102; 0.0076 0.5031 0.5115; 0.9942 0.7485 0.2626; 0.9904 0.7469 0.7602; 0.2437 0.0057 0.2573; 0.2418 0.0033 0.7580; 0.2594 0.2431 0.0035; 0.2591 0.2452 0.5081; 0.2417 0.5026 0.7613; 0.2601 0.7510 0.0131; 0.2555 0.7466 0.5085; 0.5082 0.0034 0.0131; 0.5063 0.9999 0.5088; 0.4989 0.2455 0.2625; 0.4945 0.2416 0.7603; 0.5051 0.5060 0.0098; 0.5007 0.7472 0.2591; 0.7449 0.0078 0.2619; 0.7496 0.0002 0.7647; 0.7573 0.2494 0.0108; 0.7583 0.2459 0.5174; 0.7411 0.5053 0.2595; 0.7465 0.5005 0.7616; 0.7577 0.7539 0.0118; 0.7571 0.7426 0.5077", "Ta": "0.2394 0.5033 0.2564; 0.4900 0.7453 0.7577", "O": "0.1480 0.1416 0.1436; 0.1054 0.1381 0.3896; 0.1468 0.1288 0.6350; 0.1166 0.1433 0.8837; 0.0824 0.4004 0.1656; 0.1680 0.3949 0.3980; 0.0961 0.3825 0.6490; 0.1621 0.3934 0.9094; 0.1543 0.6272 0.1410; 0.1034 0.6343 0.3882; 0.1461 0.6297 0.6374; 0.0990 0.6355 0.8909; 0.1060 0.8761 0.1644; 0.1668 0.8946 0.4134; 0.0842 0.8884 0.6592; 0.1689 0.8853 0.9036; 0.3953 0.1297 0.1354; 0.3555 0.1002 0.3926; 0.3957 0.1185 0.6363; 0.3590 0.1075 0.8886; 0.3279 0.3780 0.1548; 0.4054 0.3410 0.4027; 0.3435 0.3664 0.6548; 0.4136 0.3562 0.9086; 0.3974 0.6243 0.1388; 0.3431 0.6067 0.3807; 0.3937 0.6289 0.6471; 0.3508 0.6141 0.8907; 0.3520 0.8768 0.1464; 0.4164 0.8461 0.4119; 0.3367 0.8607 0.6586; 0.4212 0.8519 0.9012; 0.6439 0.1313 0.1381; 0.6038 0.1287 0.3882; 0.6472 0.1175 0.6363; 0.6050 0.1413 0.8930; 0.5806 0.3919 0.1601; 0.6672 0.3781 0.3998; 0.6056 0.3702 0.6648; 0.6651 0.4036 0.9188; 0.6469 0.6307 0.1324; 0.6115 0.6375 0.3832; 0.6462 0.6342 0.6466; 0.5933 0.6465 0.8860; 0.5970 0.8849 0.1546; 0.6635 0.8900 0.4090; 0.5786 0.8772 0.6636; 0.6623 0.8998 0.9126; 0.8863 0.1315 0.1446; 0.8548 0.1138 0.3930; 0.8994 0.1193 0.6385; 0.8531 0.1255 0.8829; 0.8382 0.3721 0.1531; 0.9169 0.3566 0.4132; 0.8469 0.3651 0.6563; 0.9130 0.3628 0.9053; 0.8983 0.6269 0.1362; 0.8562 0.6117 0.3881; 0.8961 0.6171 0.6370; 0.8483 0.6160 0.8907; 0.8460 0.8701 0.1559; 0.9146 0.8572 0.4098; 0.8326 0.8617 0.6525; 0.8999 0.8586 0.8952"}}, "notes_on_the_results": {"doubts": ["The free path reaches the same state as the route by the tetragonal structure over a lower top whose rows are also in step, so that band's barrier may be only an upper bound. The rest of the free path needn't be uniform, though."]}, "run_times": ["tighter r²SCAN+rVV10 relaxations of the phases in our DFT code, 12 runs (96 atoms): 48 to 115 s each on 8 vCPUs (AMD EPYC, Intel Xeon).", "one route's r²SCAN+rVV10 relaxations and elastic bands in our DFT code, with starts and steps from PET-MAD, 4 runs (96 atoms): 806 to 1,412 s each on 8 vCPUs (AMD EPYC, AMD EPYC 9755).", "a search for paths with PET-MAD, and its r²SCAN+rVV10 saddles in our DFT code, 2 runs (96 atoms): 1,028 to 1,128 s each on 16 vCPUs (AMD EPYC).", "r²SCAN+rVV10 single points in our DFT code, with a search for lower electronic states and Bader charges (96 atoms): 1,090 s on 8 vCPUs (AMD EPYC).", "the phases, bands and saddle relaxed again in r²SCAN, in our DFT code, with steps from PET-MAD (96 atoms): 1,231 s on 8 vCPUs (AMD EPYC).", "tighter r²SCAN relaxations of the phases in our DFT code (96 atoms): 340 s on 8 vCPUs (AMD EPYC 9755).", "r²SCAN single points in our DFT code, with a search for lower electronic states (96 atoms): 888 s on 8 vCPUs (AMD EPYC 9755).", "the phases, bands and saddle relaxed again in PBEsol, in our DFT code, with steps from PET-MAD (96 atoms): 957 s on 8 vCPUs (AMD EPYC).", "tighter PBEsol relaxations of the phases in our DFT code (96 atoms): 130 s on 8 vCPUs (AMD EPYC).", "PBEsol single points in our DFT code, with a search for lower electronic states (96 atoms): 667 s on 8 vCPUs (AMD EPYC 9755).", "the phases, bands and saddle relaxed again in LDA, in our DFT code, with steps from PET-MAD (96 atoms): 1,096 s on 8 vCPUs (AMD EPYC).", "tighter LDA relaxations of the phases in our DFT code (96 atoms): 191 s on 8 vCPUs (AMD EPYC 9755).", "LDA single points in our DFT code, with a search for lower electronic states (96 atoms): 551 s on 8 vCPUs (AMD EPYC 9755).", "HSE06 single points in our DFT code, with a search for lower electronic states (96 atoms): 63 s on one H100.", "r²SCAN+rVV10 single points in our DFT code, with a search for lower electronic states and Berry phases (96 atoms): 1,481 s on 8 vCPUs (AMD EPYC).", "r²SCAN single points in our DFT code, with a search for lower electronic states and Berry phases (96 atoms): 1,315 s on 8 vCPUs (AMD EPYC).", "PBEsol single points in our DFT code, with a search for lower electronic states and Berry phases (96 atoms): 1,901 s on 8 vCPUs (AMD EPYC 9755).", "LDA single points in our DFT code, with a search for lower electronic states and Berry phases (96 atoms): 1,528 s on 8 vCPUs (AMD EPYC 9755).", "r²SCAN+rVV10 single points in our DFT code, with a search for lower electronic states, 2 runs (96 atoms): 97 to 119 s each on 16 vCPUs (AMD EPYC)."]}